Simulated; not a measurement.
{"formula": "BaCrRuP2", "space_group": "I-4m2", "property": "Bader charges", "method": {"name": "r²SCAN, with Bader's analysis of the density", "program": "our DFT code", "known_error": "In our tests on over 100 crystals, our DFT code's and VASP's mean charges of an element differed by 0.01 e in the median, and by about 0.3 e at most, in perchlorates, where our DFT code's match a calculation with all the electrons."}, "notes": ["A Bader charge is not an oxidation state: in a salt it's usually smaller, and in an alloy it also counts how the atoms share the space.", "Our own script averages the atoms' charges, and gives any maximum of the density on a bond between two like atoms of a non-metal or metalloid to those atoms.", "Electrons between the atoms, as in an electride, count as an atom's unless the density has a maximum there.", "The remaining notes are on the crystal's structure and ground state.", "r²SCAN puts the magnetic metals Cr, Fe and Co too low in energy beside many of their compounds, so one that has been made can seem unstable, most of all where that element is among its competing phases.", "r²SCAN can give a metal moments that are too large, or that the real one lacks, and can choose the wrong order."], "values": {"mean_charges_e": {"Ba": 1.33, "Cr": 0.9, "Ru": -0.21, "P": -1.01}, "mean_basin_volumes_Å3": {"Ba": 26.0, "Cr": 11.4, "Ru": 18.2, "P": 22.4}}, "structure": {"cell": {"a": 4.003, "c": 12.524}, "sites": [["Ba", "2a", 0, 0, 0], ["Cr", "2c", 0, 0.5, 0.25], ["Ru", "2d", 0, 0.5, 0.75], ["P", "4e", 0, 0, 0.3467]], "relaxed_in": "r²SCAN", "starting_structure": "a calculated one from the Alexandria database"}, "ground_state": {"method": "r²SCAN", "program": "our DFT code", "energy_above_hull_meV_per_atom": 19, "magnetic_order": "antiferromagnetic"}, "run_times": {"this_property": ["Our DFT code, r²SCAN single point with Bader charges (10 atoms, 432 k-points, spin-polarised): 20 s on 16 vCPUs (AMD EPYC)."]}}